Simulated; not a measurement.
{"material": "amorphous SiO₂/largely crystalline HfO₂ with an oxide layer of 75% Na and 25% Sn", "family": "dipole layers between amorphous silica and largely crystalline hafnia", "design": {"dopant": "Sn", "codopant": "Na", "share": 75}, "added_cations_1e14_per_cm2": {"Na": 5.44, "Sn": 1.81}, "method": "Learned potentials made this structure. NEP89 quenched the two films, and PET-MAD relaxed them, and then, with every mass set to 25 u, melted the middle of the stack at 5000 K, held it at 3200 K for 4.5 ps, cooled it to 1400 K in 9 ps and then to 100 K, and relaxed it. r²SCAN at 500 eV (PAW, Γ point, dipole correction) then relaxed it for up to 12 steps, towards 0.12 eV/Å. Atoms tagged 0 stayed where the potentials put them, and those tagged 2 moved as one body. The undoped stacks' and crystalline oxides' values were calculated beforehand in the DFT code, with the same PAW files. A threshold shift is the vacuum step of a blank, which is the same stack with a layer of HfO₂, less this stack's.", "check_against_measurements": "This method missed its check: for six elements, differences between mean shifts were 0.32 V off, where 0.25 was allowed and predicting no change gives 0.44. That supports a large change's direction, and not its size. The other quantities are unchecked. No measured shift was compared for Na. No measured shift was compared for Sn.", "limits": "There is no silicon channel, gate metal or fixed charge, and the layer was put at the interface by hand. The potentials have no explicit long-range electrostatics. PET-MAD's energies favour large dipoles more than r²SCAN's do, so it probably exaggerates differences between layers. The slab's free faces can set its gap. The melt's height is fixed by an assumed volume for each oxide, which the added thickness mostly repeats.", "note": "This is one small glass. Its step scatters from glass to glass by 0.6 to 1.2 V, depending on the layer, so only the mean of many is a prediction. A state's shares are as the DFT code divides it among the atoms, and another division would give other shares.", "zero_of_the_shifts": "The blank only adds HfO₂ to HfO₂, which should shift nothing, yet its vacuum step lies 0.26 ± 0.05 V from that of the stack with no layer, for an unknown cause. So the zero of these shifts is unsure by about that much, and those from the blank were mostly more negative than the measured ones.", "threshold_shift_of_all_cells_V": {"mean": -1.238, "standard_error": 0.077, "cells": 121, "mean_from_the_stack_with_no_layer": -0.966}, "r2SCAN": {"vacuum_step_hafnia_less_silica_eV": -1.204, "slab_gap_eV": 3.314, "highest_filled_state_shares": {"O": 0.94, "Si": 0.01, "Hf": 0.03, "Na": 0.01, "Sn": 0.01}, "lowest_empty_state_shares": {"O": 0.56, "Si": 0.06, "Hf": 0.03, "Na": 0.04, "Sn": 0.31}, "threshold_shift_V": 0.149, "largest_force_left_eV_per_angstrom": 0.101, "dopants": {"Na": {"effective_coordination_number": 3.91, "oxygen_bond_angstrom": 2.396, "share_of_its_oxygens_on_Si": 0.76, "share_of_its_oxygens_on_Hf": 0.44}, "Sn": {"effective_coordination_number": 4.42, "oxygen_bond_angstrom": 2.006, "share_of_its_oxygens_on_Si": 0.22, "share_of_its_oxygens_on_Hf": 0.78}}, "Si_O_Si_bridges": 43, "oxygens_on_one_Si": 11, "O_O_bonds": 0}, "structure_from_the_learned_potentials": {"cell_angstrom": [10.5, 10.5, 28.0], "elements": "O Si O O O Si Si Si Si O O Si O O Si O O Si O O O Si O O O O O Si Si Si O O O O O Si O Si O Si O O O Si Si O O O Si Si O O Si O Si O O O O O O Si O O Si O O O O O O Si Hf O O Hf O Hf O Hf O O Hf O Hf O O O O O Hf Hf Hf O O Hf O O O Hf O Hf O Hf O O O O Hf Hf Hf Hf O Hf O O O Hf O O O O O Hf O Hf O O O O Hf O O O O Hf O O O O O Hf O O O Na Na Sn Na Na Na O O Sn O O O O Na", "tags": "000101101000011110101101111000110100010111000001100111101000011001010111222211211122221111112221221122221111221112222112212122111112211121222211111111111111111", "positions_angstrom": [[9.705, 2.914, 5.228], [5.353, 4.503, 6.639], [2.316, 9.972, 5.753], [6.039, 3.446, 10.466], [0.91, 6.389, 7.569], [7.864, 5.266, 13.165], [5.428, 8.862, 10.697], [0.956, 6.766, 5.97], [0.561, 8.904, 15.718], [6.154, 0.969, 7.835], [7.594, 1.298, 5.666], [10.492, 2.656, 8.379], [0.578, 3.699, 7.283], [6.602, 8.456, 9.66], [4.63, 2.612, 10.832], [2.584, 5.942, 12.1], [2.19, 10.073, 10.09], [9.18, 1.547, 6.005], [5.359, 10.377, 10.17], [6.654, 5.392, 6.26], [0.862, 3.943, 11.788], [2.367, 8.647, 10.928], [1.204, 1.643, 8.757], [0.758, 8.546, 11.769], [7.575, 6.946, 13.127], [4.955, 1.623, 12.07], [8.79, 4.765, 11.875], [7.882, 5.614, 7.265], [3.874, 9.891, 6.29], [2.011, 6.292, 8.755], [6.371, 4.563, 13.139], [6.648, 6.029, 10.129], [5.508, 2.968, 6.122], [8.776, 5.095, 14.503], [10.183, 0.298, 5.655], [0.75, 9.684, 6.219], [4.953, 0.424, 5.587], [7.633, 7.256, 9.526], [9.308, 1.839, 7.604], [2.209, 4.704, 11.207], [10.056, 10.162, 10.075], [3.495, 3.664, 11.29], [0.666, 5.363, 5.146], [6.073, 1.426, 6.269], [3.725, 6.947, 6.452], [9.153, 5.271, 6.421], [5.13, 4.514, 8.26], [2.017, 4.906, 9.574], [9.799, 3.513, 11.413], [10.303, 4.247, 5.962], [4.221, 5.457, 5.995], [9.834, 3.283, 9.737], [0.952, 0.053, 9.201], [6.03, 8.784, 12.202], [6.336, 4.592, 9.378], [3.804, 10.355, 7.854], [9.34, 2.158, 12.069], [2.442, 7.147, 5.516], [4.506, 8.368, 6.215], [0.769, 9.697, 7.852], [0.193, 8.203, 5.753], [7.426, 8.58, 13.068], [1.266, 3.622, 16.899], [7.91, 7.113, 7.916], [4.909, 0.551, 8.804], [1.74, 7.489, 9.842], [7.689, 4.542, 8.487], [4.241, 1.912, 9.419], [3.37, 6.848, 8.048], [4.024, 8.098, 10.62], [9.026, 7.62, 10.281], [9.826, 8.838, 11.077], [1.026, 6.42, 22.415], [1.018, 2.418, 20.847], [1.026, 4.943, 21.031], [4.524, 1.166, 22.427], [3.384, 2.195, 14.219], [3.281, 10.048, 16.721], [2.775, 5.269, 22.847], [1.101, 2.621, 18.614], [3.406, 4.82, 14.966], [9.968, 10.109, 15.54], [6.273, 3.829, 21.321], [6.276, 0.018, 22.854], [1.022, 1.163, 22.427], [8.022, 10.196, 21.033], [6.302, 3.27, 19.029], [2.847, 3.556, 19.202], [2.801, 8.614, 19.187], [7.702, 9.241, 17.209], [4.351, 2.162, 18.622], [4.612, 7.61, 18.773], [8.024, 6.419, 22.418], [4.52, 7.667, 20.839], [1.024, 10.198, 21.025], [8.318, 2.669, 18.607], [2.772, 2.46, 22.801], [8.019, 2.419, 20.841], [4.514, 10.262, 15.048], [9.365, 10.269, 17.498], [6.276, 7.709, 22.795], [8.023, 1.168, 22.425], [4.525, 10.194, 21.038], [2.774, 3.828, 21.325], [9.926, 3.714, 19.255], [7.197, 9.425, 14.421], [2.593, 1.14, 18.056], [6.034, 4.892, 15.65], [6.274, 9.081, 21.323], [9.773, 9.084, 21.311], [5.144, 3.557, 14.558], [9.144, 5.853, 16.332], [6.261, 1.914, 14.994], [4.524, 6.414, 22.422], [2.768, 7.712, 22.792], [9.766, 2.464, 22.803], [8.02, 7.669, 20.832], [0.91, 7.639, 18.714], [5.042, 0.62, 17.466], [9.775, 5.274, 22.845], [4.523, 4.943, 21.032], [4.495, 3.395, 17.087], [9.774, 7.714, 22.782], [6.208, 4.874, 17.583], [4.52, 2.415, 20.842], [2.772, 9.08, 21.317], [9.648, 6.658, 18.198], [10.017, 1.333, 18.542], [7.47, 6.69, 16.765], [6.166, 8.848, 19.256], [7.832, 7.726, 18.624], [9.775, 0.02, 22.843], [6.274, 5.268, 22.846], [9.594, 8.998, 19.175], [2.033, 9.286, 15.164], [6.415, 0.23, 15.97], [2.769, 0.017, 22.846], [1.83, 6.289, 17.728], [8.023, 4.946, 21.03], [1.026, 7.668, 20.829], [6.271, 2.46, 22.796], [9.772, 3.831, 21.326], [8.231, 4.206, 17.322], [3.017, 9.412, 12.425], [8.711, 9.257, 12.245], [5.565, 7.176, 15.46], [8.187, 1.24, 10.3], [2.903, 4.812, 16.886], [4.846, 6.07, 11.951], [1.738, 7.36, 13.57], [9.021, 0.726, 13.696], [10.467, 7.416, 15.472], [6.398, 6.315, 19.036], [3.772, 0.504, 13.312], [4.409, 5.913, 17.667], [7.896, 1.26, 17.171], [4.409, 8.521, 17.0], [0.875, 9.179, 17.347], [1.663, 3.615, 14.061]]}, "structure_after_r2SCAN": {"cell_angstrom": [10.5, 10.5, 28.0], "elements": "O Si O O O Si Si Si Si O O Si O O Si O O Si O O O Si O O O O O Si Si Si O O O O O Si O Si O Si O O O Si Si O O O Si Si O O Si O Si O O O O O O Si O O Si O O O O O O Si Hf O O Hf O Hf O Hf O O Hf O Hf O O O O O Hf Hf Hf O O Hf O O O Hf O Hf O Hf O O O O Hf Hf Hf Hf O Hf O O O Hf O O O O O Hf O Hf O O O O Hf O O O O Hf O O O O O Hf O O O Na Na Sn Na Na Na O O Sn O O O O Na", "tags": "000101101000011110101101111000110100010111000001100111101000011001010111222211211122221111112221221122221111221112222112212122111112211121222211111111111111111", "positions_angstrom": [[9.705, 2.914, 5.228], [5.353, 4.503, 6.639], [2.316, 9.972, 5.753], [6.076, 3.404, 10.422], [0.91, 6.389, 7.569], [7.906, 5.162, 13.038], [5.425, 8.825, 10.608], [0.956, 6.766, 5.97], [0.689, 8.776, 15.452], [6.154, 0.969, 7.835], [7.594, 1.298, 5.666], [10.492, 2.656, 8.379], [0.578, 3.699, 7.283], [6.614, 8.465, 9.575], [4.671, 2.596, 10.824], [2.708, 5.995, 11.954], [2.2, 10.065, 10.081], [9.18, 1.547, 6.005], [5.367, 10.37, 10.17], [6.654, 5.392, 6.26], [0.925, 3.983, 11.762], [2.385, 8.615, 10.89], [1.204, 1.643, 8.757], [0.784, 8.516, 11.757], [7.601, 6.848, 13.061], [5.003, 1.622, 12.078], [8.83, 4.767, 11.724], [7.882, 5.614, 7.265], [3.874, 9.891, 6.29], [2.011, 6.292, 8.755], [6.448, 4.426, 12.986], [6.641, 6.033, 10.121], [5.508, 2.968, 6.122], [8.881, 4.936, 14.322], [10.183, 0.298, 5.655], [0.75, 9.684, 6.219], [4.953, 0.424, 5.587], [7.641, 7.253, 9.512], [9.308, 1.839, 7.604], [2.285, 4.709, 11.165], [10.072, 10.152, 10.068], [3.552, 3.656, 11.291], [0.666, 5.363, 5.146], [6.073, 1.426, 6.269], [3.725, 6.947, 6.452], [9.153, 5.271, 6.421], [5.13, 4.514, 8.26], [2.055, 4.889, 9.538], [9.875, 3.531, 11.376], [10.303, 4.247, 5.962], [4.221, 5.457, 5.995], [9.858, 3.293, 9.72], [0.965, 0.052, 9.197], [6.051, 8.64, 12.096], [6.339, 4.59, 9.37], [3.804, 10.355, 7.854], [9.451, 2.182, 12.069], [2.442, 7.147, 5.516], [4.506, 8.368, 6.215], [0.769, 9.697, 7.852], [0.193, 8.203, 5.753], [7.456, 8.478, 12.941], [1.287, 3.538, 16.611], [7.91, 7.113, 7.916], [4.909, 0.551, 8.804], [1.705, 7.491, 9.811], [7.689, 4.542, 8.487], [4.234, 1.898, 9.428], [3.37, 6.848, 8.048], [4.02, 8.086, 10.492], [9.042, 7.596, 10.259], [9.866, 8.807, 11.041], [1.168, 6.269, 22.094], [1.159, 2.267, 20.526], [1.168, 4.792, 20.71], [4.666, 1.015, 22.106], [3.342, 2.077, 14.104], [3.349, 9.738, 16.676], [2.917, 5.119, 22.526], [1.206, 2.463, 18.308], [3.396, 4.669, 14.715], [10.114, 9.99, 15.254], [6.415, 3.678, 21.0], [6.418, -0.133, 22.533], [1.164, 1.012, 22.106], [8.164, 10.046, 20.712], [6.407, 3.111, 18.714], [2.951, 3.423, 18.871], [2.985, 8.548, 18.762], [7.842, 9.056, 16.917], [4.463, 2.018, 18.313], [4.788, 7.394, 18.468], [8.166, 6.268, 22.097], [4.662, 7.516, 20.519], [1.166, 10.047, 20.705], [8.429, 2.5, 18.32], [2.914, 2.309, 22.481], [8.161, 2.268, 20.521], [4.551, 10.158, 14.954], [9.468, 10.121, 17.199], [6.418, 7.558, 22.474], [8.165, 1.017, 22.105], [4.667, 10.043, 20.718], [2.916, 3.677, 21.005], [10.042, 3.561, 18.947], [7.195, 9.292, 14.298], [2.672, 1.0, 17.788], [5.977, 4.878, 15.396], [6.415, 8.93, 21.002], [9.915, 8.933, 20.991], [5.131, 3.398, 14.376], [9.388, 5.625, 16.13], [6.286, 1.782, 14.841], [4.666, 6.263, 22.101], [2.909, 7.561, 22.472], [9.908, 2.313, 22.482], [8.161, 7.518, 20.512], [1.024, 7.494, 18.402], [5.117, 0.367, 17.371], [9.917, 5.123, 22.524], [4.665, 4.792, 20.711], [4.589, 3.164, 16.709], [9.916, 7.564, 22.462], [6.353, 4.726, 17.273], [4.662, 2.264, 20.521], [2.914, 8.929, 20.997], [9.811, 6.454, 18.009], [10.132, 1.184, 18.23], [7.711, 6.479, 16.498], [6.328, 8.666, 18.958], [7.993, 7.561, 18.321], [9.917, -0.131, 22.522], [6.416, 5.117, 22.525], [9.731, 8.849, 18.864], [2.196, 9.094, 14.982], [6.437, 0.076, 15.806], [2.911, -0.134, 22.525], [1.952, 6.219, 17.336], [8.165, 4.796, 20.709], [1.168, 7.518, 20.508], [6.413, 2.309, 22.476], [9.914, 3.68, 21.005], [8.349, 3.991, 17.008], [3.078, 9.326, 12.354], [8.722, 9.219, 12.179], [5.988, 7.18, 15.138], [8.22, 1.265, 10.333], [2.998, 4.655, 16.642], [4.94, 6.069, 11.952], [1.952, 7.169, 13.562], [9.014, 0.71, 13.609], [10.591, 7.283, 15.263], [6.561, 6.153, 18.712], [3.8, 0.396, 13.258], [4.466, 5.571, 17.656], [7.976, 1.075, 16.932], [4.645, 8.254, 16.691], [0.988, 9.066, 17.088], [1.548, 3.364, 14.042]]}, "run_times": ["melt and quench of 2 cells with the learned potential PET-MAD, 64 runs (159 atoms): 3,221 to 5,228 s each on 4 vCPUs (AMD EPYC, Intel Xeon).", "r²SCAN relaxation, 124 runs (159 atoms): 97 to 925 s each on 16 vCPUs (AMD EPYC, Intel Xeon).", "HSE06 single point, 4 runs (159 atoms): 355 to 766 s each on 16 vCPUs (AMD EPYC, Intel Xeon)."]}